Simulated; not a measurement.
{"subject": "Segregation of H as an interstitial to the coincidence interface of Al-terminated θ-CuAl2(001) with TiN(001)", "series": ["Guests as interstitials at the coincidence interface of Al-terminated θ-CuAl2(001) with TiN(001), in which the guest changes", "H as an interstitial at the interfaces of CuAl2 (θ phase), in which the other material or the faces that meet changes"], "method": "Plane-wave PAW r²SCAN, at a cutoff of 510 eV, with no spin–orbit coupling, zero-point energy or entropy. The periodic cell has 136 sites and one guest for every 0.72 nm² of the interface, 8.5 Å from its images. Its size is fixed, and its second interface, whose atoms are held, is 15.1 Å away across the CuAl2. The learned potential PET-MAD proposed forms at the interface from 53 starts. r²SCAN relaxed 6 of those forms, mostly the likeliest to be lowest. The perfect crystal, in a cell of 96 sites, was searched likewise. Throughout, the perfect crystal included, the guest is an added atom. It may prefer another sort of site, which isn't compared here. A guest beside a vacancy wasn't tried, and a large one may lie lower there. Nor was it tried on the sites of the TiN or inside that, where it may lie lower. Relaxations ran to 0.015 eV/Å, looser than the program's default, on 5 k-points with a Gaussian smearing of 0.25 eV. Each energy is a single point on 35 k-points, at a smearing of 0.15 eV, with a search for lower electronic states, extrapolated to no smearing. In those the program solves a few k-points and interpolates to the rest, which isn't its default, and the search's trials take a coarser mesh. The other cells' meshes are about as dense. The other methods are such single points on r²SCAN's lowest structures, scaled to their own volume of CuAl2: PBEsol (480 eV, lengths × 1.0011) and RPBE (480 eV, lengths × 1.0199). Neighbours are an element's atoms up to 1.25 times as far as its nearest. A Bader charge is left out where the program warned that the basins are ill-defined. A segregation energy is a form's energy less that of the guest's lowest form in the perfect crystal, so a negative one means that the interface binds it. Whether the guest would dissolve or precipitate isn't tested.", "known_errors": "In our tests on 6 cases at interfaces, twice the area moved the lowest segregation energy by 0.04 eV on average (8% of the mean size, and at most 0.11 eV), and the change in the work of separation by 0.07 eV on average (8% of the mean size, and at most 0.18 eV). Harder searches on other potentials found a form over 0.05 eV lower, in the bulk or at the interface, in none of 20 random cases, and on the faces in 4 of 20. None of those tests had a compound wire or SiO2. An added guest in a conducting compound has many forms. ", "lab_check": "Too few measurements could be compared to pass or fail our segregation energies at interfaces. Against the only one, a loosely measured enthalpy at Al's interface with Al₂O₃, r²SCAN bound the guest too weakly, by 57% of the measured size.", "clean_interface": {"method": "r²SCAN", "surface_cells_of_wire_and_partner": [1, 4], "angle_between_their_shortest_lattice_vectors_deg": 0.0, "wire_strain_percent": 0, "partner_principal_strains_percent": [0.3, 0.3], "wire_thickness_A": 15.1, "partner_thickness_A": 8.5, "wire_atoms_in_a_full_layer": 12, "wire_atoms_added_at_the_interface": 0, "wires_outer_layers": [{"atoms": 8, "spacing_from_the_partners_first_layer_A": 2.02}, {"atoms": 4, "spacing_from_the_partners_first_layer_A": 3.23}], "pairs_across_the_interface": {"Al-N": {"shortest_A": 1.96, "within_2.3_A": {"pairs_per_nm2": 11.1, "mean_A": 1.96}}, "Al-Ti": {"shortest_A": 2.92, "within_3.37_A": {"pairs_per_nm2": 44.4, "mean_A": 2.97}}, "Cu-N": {"shortest_A": 3.82}, "Cu-Ti": {"shortest_A": 3.28, "within_3.5_A": {"pairs_per_nm2": 5.6, "mean_A": 3.28}}}, "work_of_separation_J_m2": 1.68, "work_of_adhesion_against_a_perfect_face_J_m2": 1.68, "work_of_parting_one_layer_within_the_wire_J_m2": 2.53, "found_by": "learned potentials' searches over translations and the number of the wire's formula units, with the lowest forms relaxed in r²SCAN. The orientation and termination were chosen, and the interface was kept sharp."}, "in_the_perfect_crystal": [{"form": "interstitial", "r²SCAN": {"nearest_site_of_the_clean_cell_A": 1.35, "guest_to_neighbours_A": {"Al": [1.64, 1.64]}, "guest_Voronoi_volume_A3": 11.4, "largest_move_of_the_host_A": 0.28, "guest_Bader_charge_e": -0.94}}, {"form": "interstitial", "r²SCAN": {"nearest_site_of_the_clean_cell_A": 1.49, "guest_to_neighbours_A": {"Cu": [1.65], "Al": [1.74, 1.75]}, "guest_Voronoi_volume_A3": 9.3, "largest_move_of_the_host_A": 0.25, "above_the_lowest_eV": 0.48}}], "at_the_interface": [{"form": "interstitial, 0.8 Å from the plane", "such_places_per_nm2": 5.55, "r²SCAN": {"nearest_site_of_the_clean_cell_A": 1.89, "guest_to_neighbours_A": {"Ti": [1.88], "Al": [1.95, 2.06]}, "guest_Voronoi_volume_A3": 11.7, "largest_move_of_the_host_A": 0.54, "segregation_energy_eV": -0.47}}, {"form": "interstitial, 3.0 Å from the plane", "such_places_per_nm2": 5.55, "r²SCAN": {"nearest_site_of_the_clean_cell_A": 1.48, "guest_to_neighbours_A": {"Al": [1.66, 1.66]}, "guest_Voronoi_volume_A3": 12.4, "largest_move_of_the_host_A": 0.2, "segregation_energy_eV": -0.41}}, {"form": "interstitial, 1.5 Å from the plane", "such_places_per_nm2": 22.22, "r²SCAN": {"nearest_site_of_the_clean_cell_A": 1.54, "guest_to_neighbours_A": {"Cu": [1.7], "Al": [1.84, 1.9]}, "guest_Voronoi_volume_A3": 11.3, "largest_move_of_the_host_A": 0.35, "segregation_energy_eV": 0.4}}, {"form": "interstitial, 3.4 Å from the plane", "such_places_per_nm2": 22.22, "r²SCAN": {"nearest_site_of_the_clean_cell_A": 1.6, "guest_to_neighbours_A": {"Cu": [1.68, 1.69], "Al": [1.89, 1.92]}, "guest_Voronoi_volume_A3": 8.8, "largest_move_of_the_host_A": 0.24, "segregation_energy_eV": 0.66}}, {"form": "near a site of Al, whose atom it has pushed into a hole, on the plane", "such_places_per_nm2": 11.11, "r²SCAN": {"site_without_the_guest": {"neighbours": "1 N at a mean 1.96 Å and 2 Cu at a mean 2.44 Å", "Voronoi_volume_A3": 15.6}, "guest_off_that_site_A": 1.08, "guest_to_neighbours_A": {"N": [1.05]}, "guest_Voronoi_volume_A3": 10.8, "largest_move_of_the_host_but_for_the_pushed_atom_A": 0.35, "segregation_energy_eV": 1.0}}], "lowest_form": {"segregation_energy_eV": {"r²SCAN": -0.47, "PBEsol": -0.51, "RPBE": -0.38}, "agreement": "The methods agree on the sign. In r²SCAN, PBEsol and RPBE the interface binds the guest. They span 0.13 eV, or 25% of the largest."}, "cohesion": {"method": "The cell is parted between its two materials by 13 Å of vacuum, with a dipole correction, and relaxed. The change in the work of separation is the guest's energy on the faces less that in its lowest form at the interface (Rice and Wang's measure), so a positive one strengthens it and a negative one embrittles it. This is ideal brittle parting, with no plasticity, and it matters only as far as the guest gathers there. r²SCAN relaxed 4 of the potential's forms on the faces. The two materials stay joined at the cell's second interface.", "lab_check": "This sort missed its lab check, of the sign of a guest's effect on adhesion. With the guest in the lowest form that counted on either face, r²SCAN (in some cases r²SCAN+rVV10) had the right sign in 12 of 13 cases where it lowers a measured adhesion, and in 6 of 11 where it raises one (3 of 11 before we found values on oxides' faces unsound, and stopped counting them). With the guest kept on the wire's face those were 9 of 13 and 9 of 11. Most of the measurements are loose, and a bare face can be far more reactive than a real one.", "with_the_guest_on_the_face_of_the_wire": {"form": "added, 2.0 Å beyond the outermost plane of the face of CuAl2", "r²SCAN": {"guest_to_neighbours_A": {"Al": [1.6]}, "largest_move_of_the_host_A": 0.5, "guest_Bader_charge_e": -0.74, "change_in_work_function_eV": 0.43, "segregation_energy_eV": -0.4}, "change_in_work_of_separation_eV_per_guest": {"r²SCAN": 0.07, "PBEsol": 0.18, "RPBE": -0.03}, "at_this_coverage": {"r²SCAN": {"J_m2": 0.02, "percent_of_the_clean_work": 0.9}}, "agreement": "In r²SCAN and PBEsol it raises the work of separation of the interface. In RPBE the value is within 0.05 eV of zero. They span 0.21 eV, or 117% of the largest."}, "with_the_guest_on_the_face_of_the_other_material": {"form": "added, 1.8 Å beyond the outermost plane of the face of TiN", "r²SCAN": {"guest_to_neighbours_A": {"Ti": [1.75]}, "largest_move_of_the_host_A": 0.24, "guest_Bader_charge_e": -0.52, "change_in_work_function_eV": 0.85, "segregation_energy_eV": -0.2}, "change_in_work_of_separation_eV_per_guest": {"r²SCAN": 0.27, "PBEsol": 0.57, "RPBE": 0.34}, "at_this_coverage": {"r²SCAN": {"J_m2": 0.06, "percent_of_the_clean_work": 3.6}}, "agreement": "The methods agree on the sign. In r²SCAN, PBEsol and RPBE it raises the work of this parting, which isn't the easiest. They span 0.30 eV, or 53% of the largest."}}, "structure": {"about": "The lowest form at the interface, relaxed in r²SCAN, in Å, from the guest outwards. The interface is normal to z.", "cell": [[6.001, 6.001, 0.0], [-6.001, 6.001, 0.0], [0.0, 0.0, 23.593]], "atoms": "H 0.00 0.00 0.00; Ti -0.01 0.01 1.88; Al 1.37 -1.37 -0.21; Al -1.45 1.45 -0.20; Al 1.90 1.92 -0.33; N 1.48 -1.48 1.74; Al -1.92 -1.90 -0.33; N -1.53 -1.50 1.69; N 1.50 1.53 1.69; N -1.51 1.51 1.75; Al -0.95 -0.93 -2.73; Al 0.93 0.95 -2.73; Cu 2.99 0.00 -1.38; Cu 0.00 -2.99 -1.38; Cu -0.02 3.01 -1.38; Cu -3.01 0.02 -1.38; Ti -0.05 -2.96 1.86; Ti 2.96 0.05 1.86; Ti -2.99 -0.02 1.86; Ti 0.03 2.99 1.86; N -0.01 0.02 3.94; Al 2.05 -2.04 -2.77; Al -2.06 2.07 -2.78; Ti 1.50 -1.49 3.89; Ti -1.52 -1.49 3.89; Ti 1.49 1.52 3.89; Ti -1.52 1.52 3.89; Ti 2.99 -2.98 1.90; Al 4.36 -1.61 -0.18; Al 1.61 -4.36 -0.18; Ti -3.01 -2.98 1.92; Al 4.72 1.28 -0.22; Cu -0.01 -2.99 -3.88; Cu 2.99 0.02 -3.88; Cu -3.01 0.01 -3.88; Cu 0.00 3.01 -3.88; Al 1.25 4.75 -0.22; N -0.01 -2.98 3.92; N 2.99 0.02 3.92; N -3.01 0.02 3.92; N -0.01 3.02 3.92; N 1.49 -4.48 1.78; N 4.48 -1.49 1.78; N -1.50 -4.50 1.77; N -4.53 -1.47 1.76; Al -2.07 -3.93 -2.75; Al -3.95 -2.04 -2.75; Al 0.95 -0.95 -5.11; Al -0.96 0.97 -5.11; N 2.99 -2.99 3.93; N -3.01 -2.99 3.95; Al 5.05 -0.93 -2.76; Al 0.93 -5.05 -2.76; Al -2.05 -2.02 -5.10; Al 2.03 2.05 -5.10; Ti -0.01 0.02 6.03; Ti 1.49 -4.48 3.90; Ti 4.48 -1.49 3.90; Ti -1.50 -4.50 3.91; Ti -4.53 -1.47 3.90; Ti -0.01 -5.99 1.91; N 1.49 -1.48 6.07; N -1.51 -1.48 6.07; N 1.49 1.51 6.07; N -1.51 1.52 6.07; Ti -0.01 -2.98 6.04; Ti 2.98 0.02 6.04; Ti -3.00 0.01 6.04; Ti 0.00 3.01 6.04; Al 2.03 -3.95 -5.11; Al 3.95 -2.03 -5.11; Cu -0.01 -2.99 -6.31; Cu 2.99 0.02 -6.31; Cu -3.01 0.01 -6.31; Cu -0.01 3.01 -6.31; N -0.01 -5.99 3.94; Al -0.97 -5.03 -5.11; Al -5.05 -0.95 -5.11; Ti 2.99 -2.98 6.03; Ti -3.01 -2.98 6.03; Al -0.97 -0.95 -7.53; Al 0.95 0.98 -7.53; N 1.49 -4.49 6.07; N -1.51 -4.48 6.07; N 4.49 -1.48 6.07; N -4.51 -1.49 6.07; Al 2.03 -2.02 -7.53; Al -2.04 2.05 -7.53; N 0.00 0.02 8.11; Ti -1.50 -1.47 8.15; Ti 1.49 1.51 8.15; Ti 1.50 -1.49 8.15; Ti -1.51 1.53 8.15; Ti -0.01 -5.99 6.04; N 0.00 -2.98 8.13; N 3.00 0.02 8.13; N -3.00 0.02 8.13; N 0.00 3.02 8.13; Al -2.04 -3.95 -7.53; Al -3.97 -2.02 -7.53; Al 0.96 -5.02 -7.53; Al 5.03 -0.95 -7.53; N 3.00 -2.98 8.11; N -3.00 -2.98 8.11; Cu -0.01 -2.99 -8.72; Cu 3.00 0.01 -8.72; Cu -3.01 0.01 -8.72; Cu -0.01 3.02 -8.72; Ti -1.51 -4.47 8.15; Ti 1.49 -4.49 8.15; Ti -4.50 -1.49 8.15; Ti 4.50 -1.47 8.15; Al 0.95 -0.94 -9.94; Al -0.96 0.98 -9.93; N 0.00 -5.98 8.11; Al -2.05 -2.03 -9.94; Al 2.04 2.06 -9.93; Cu 0.00 -2.98 10.05; Cu 3.00 0.02 10.05; Cu -3.00 0.02 10.05; Cu 0.00 3.02 10.05; Al 2.04 -3.95 -9.93; Al 3.95 -2.02 -9.94; Al -0.96 -5.02 -9.94; Al -5.05 -0.94 -9.93; Al -1.00 -0.98 11.25; Al 0.99 1.01 11.25; Cu -0.01 -2.98 -11.13; Cu 2.99 0.02 -11.13; Cu -3.01 0.02 -11.13; Cu -0.01 3.02 -11.13; Al 2.00 -1.99 11.25; Al -2.01 2.02 11.25; Al -2.01 -3.98 11.25; Al -4.00 -1.99 11.25; Al 0.99 -4.99 11.25; Al 5.00 -0.98 11.25"}, "run_times": ["relaxations with the learned potential PET-MAD, which propose the guest's sites, 3 runs (96 to 136 atoms): 99 to 156 s each on 16 vCPUs (AMD EPYC, Intel Xeon).", "r²SCAN relaxation, 19 runs (96 to 137 atoms): 94 to 749 s each on 8 vCPUs (AMD EPYC, Intel Xeon).", "r²SCAN single point, with a search for lower electronic states, in the DFT code, 3 runs (96 to 97 atoms): 359 to 418 s each on 8 vCPUs (AMD EPYC).", "PBEsol stresses of the perfect crystal, for its lattice, in the DFT code (6 atoms): 51 s on 16 vCPUs (AMD EPYC).", "PBEsol single point, with a search for lower electronic states, in the DFT code, 2 runs (96 to 97 atoms): 186 to 230 s each on 8 vCPUs (AMD EPYC, Intel Xeon).", "RPBE stresses of the perfect crystal, for its lattice, in the DFT code (6 atoms): 49 s on 16 vCPUs (AMD EPYC).", "RPBE single point, with a search for lower electronic states, in the DFT code, 2 runs (96 to 97 atoms): 233 to 235 s each on 8 vCPUs (AMD EPYC).", "r²SCAN single point, with a search for lower electronic states, in the DFT code, 6 runs (136 to 137 atoms): 474 to 794 s each on 16 vCPUs (AMD EPYC, Intel Xeon).", "PBEsol single point, with a search for lower electronic states, in the DFT code, 5 runs (136 to 137 atoms): 21 to 28 s each on one H200.", "PBEsol single point, with a search for lower electronic states, in the DFT code (136 atoms): 371 s on 16 vCPUs (AMD EPYC).", "RPBE single point, with a search for lower electronic states, in the DFT code, 5 runs (136 to 137 atoms): 23 to 25 s each on one H200.", "RPBE single point, with a search for lower electronic states, in the DFT code (136 atoms): 401 s on 16 vCPUs (AMD EPYC).", "r²SCAN single point, with a search for lower electronic states, in the DFT code, 4 runs (136 to 137 atoms): 48 to 57 s each on one H200."]}